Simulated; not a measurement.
{"formula": "KNbS2", "space_group": "P6_3/mmc", "property": "point defect", "of": {"defect": "P on S's site"}, "method": {"name": "r²SCAN supercell at one k-point, searched from several starting structures in PBEsol, corrected for its size, and set against HSE06's band edges", "program": "VASP 6.6.1, with our DFT code for the band edges and the permittivity, and pydefect 0.10.1 for the correction", "known_error": "Twenty-four acceptors' levels were 0.26 eV from measured ones on average, and mostly too deep; formation energies were 0.5 eV off for Schottky and Frenkel pairs, nearly all in halides, and a like calculation of neutral oxygen vacancies was 0.8 eV off."}, "notes": ["Charges from +1 to −1 were calculated, in a supercell of 72 atoms whose images lie 10.4 Å apart. There, at one mean-value k-point, away from Γ, VASP relaxed eight defect structures with PBEsol, and then, with r²SCAN, the best at each charge that the defect held. A relaxation stops, often at its first step in the second functional, once it is predicted to gain under 4 meV more in the first or 8 meV in the second, and that gain is counted. One that runs out of steps may have up to 50 meV left. The size correction (after Kumagai and Oba) uses a static permittivity of 7.4 to 13.8 by axis.", "Only the nearest neighbours are listed, so longer bonds may be left out."], "caution": "Some of these results are doubtful; see the notes after them.", "structure": {"cell": {"a": 3.463, "c": 15.542}, "sites": [["K", "2a", 0, 0, 0], ["Nb", "2b", 0, 0, 0.25], ["S", "4f", "1/3", "2/3", 0.1512]], "relaxed_in": "r²SCAN", "starting_structure": "a calculated one from the Materials Project"}, "values": {"host_band_gap_eV": 1.29, "stable_charges": [0, -1], "transition_levels": [{"charges": "0/-1", "above_valence_band_eV": 0.06, "below_conduction_band_eV": 1.23, "kind": "shallow acceptor"}], "formation_energy_with_fermi_level_at_valence_band_top_eV": {"0": 1.86, "-1": 1.92}, "formation_energy_with_fermi_level_in_mid_gap_eV": 1.27, "growth_for_these_energies": {"favours_the_defect": "most", "chemical_potentials_from_elements_at_0_K_eV": {"P": -2.27, "S": -2.26}, "in_equilibrium_with": ["solid K₃NbS₄ from the Materials Project", "solid Nb₂P from the Materials Project", "solid K₂Nb₃S₆ from the Materials Project"]}}, "ground_state": {"method": "r²SCAN", "program": "our DFT code", "energy_above_hull_meV_per_atom": 0, "magnetic_order": "none"}, "notes_on_the_results": {"notes": ["Aligned by the mean electrostatic potential, HSE06's valence-band top lies 0.22 eV below r²SCAN's, and its conduction-band bottom 0.08 eV above r²SCAN's, whose gap is 0.99 eV with the supercell's settings. Unless it is said below, a deep level stays put while those edges move, so its depth changes by that edge's shift.", "The level (0/−1) is shallow: no deeper state of its hole was found by a search that began in PBEsol, and a hydrogen-like model with a calculated band mass of 0.53 free-electron masses binds it by roughly 0.058 eV.", "At a charge of −1, it has 3 Nb at 2.53 Å, 3 K at 3.06 Å and 1 S at 3.10 Å, where S had 3 Nb at 2.52 Å, 1 S at 3.07 Å and 3 K at 3.09 Å.", "With the Fermi level at the valence-band top, the formation energy is 2.42 eV at a charge of +1. By these runs that charge is never stable, and in a larger cell the defect may not keep it.", "Another form of this crystal is 5 meV per atom lower, so this one may be unstable to a distortion that this supercell can't hold.", "The remaining notes are on the crystal's structure and ground state.", "At its size, the gap in r²SCAN is typically 20 to 40% too narrow, by our tests, and can be under half the real one."]}, "run_times": {"this_property": ["Our DFT code, r²SCAN single point (8 atoms, 98 k-points): 5 s on 4 vCPUs (Intel Xeon).", "Our DFT code, HSE06 single point with band energies (8 atoms, 128 k-points, bands at 5 k-points): 59 s on 16 vCPUs (Intel Xeon).", "Our DFT code, r²SCAN single point with band energies (8 atoms, 162 k-points, bands at 4 k-points): 7 s on 4 vCPUs (Intel Xeon).", "Our DFT code, r²SCAN DFPT Γ-point phonons, permittivity and Born charges with their ground state (8 atoms, 162 k-points, further k-points of its own for the field's response): 16 s on 16 vCPUs (AMD EPYC).", "pydefect, finite-size charge corrections, 8 runs: 2 to 3 s each on 4 vCPUs, summing to 19 s.", "Its runs, timed or not, include those on the perfect crystal, and any on an element, but not those behind its hull of competing phases."]}}